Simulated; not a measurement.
{"title": "CH₃* → CH₃(g), at a surface As atom on GaAs(001)-c(4×4)β", "sort": "desorption of a radical", "process": "epitaxy on GaAs from the vapour, or its doping, pretreatment or contamination", "equation": "CH₃* → CH₃(g)", "surface": "GaAs(001)-c(4×4)β: blocks of three As dimers on a whole layer of As. It is clean but for the reacting site. The site is the two atoms of one dimer (As and As), of which the first bears CH₃ and the second nothing. The step takes place at the first of those two atoms. That dimer is the middle one of its block. In the equation, * marks a group on the surface.", "series": [{"series": "desorption of a radical, as the reaction changes (crystal: GaAs; face: (001)-c(4×4)β; cover of the other sites: none; other atom's group: nothing; at a surface As atom)", "what_changes": "the reaction", "here": "CH₃* → CH₃(g)"}, {"series": "desorption of a radical, as the crystal changes (reaction: CH₃* → CH₃(g); face: (001)-c(4×4)β; cover of the other sites: none; other atom's group: nothing; at a surface As atom)", "what_changes": "the crystal", "here": "GaAs"}, {"series": "desorption of a radical, as the face changes (reaction: CH₃* → CH₃(g); crystal: GaAs; cover of the other sites: none; other atom's group: nothing)", "what_changes": "the face", "here": "(001)-c(4×4)β, at a surface As atom"}], "method": {"slab": "The slab has 8 atomic layers, and was built at the bulk's r²SCAN+rVV10 lattice constants. Its lowest two layers are held, as is the underside's ending of H on three dangling bonds in four. The top's reconstruction and cover were chosen, and weren't tested against others. For this record DFT relaxed all but the 28 held atoms of the slab's 78 (Ga₂₄As₃₈CH₁₅), in a periodic cell of 11.30 by 11.30 Å at 90° (1.28 nm²) that is 25 Å high.", "dft": "Plane-wave PAW DFT in our DFT code, with a cutoff of 510 eV (around which the plane waves fade out), a 2×2 mesh of k-points shifted from Γ by 0.5 and 0.5 of a step, Gaussian smearing of 0.02 eV and a dipole correction. Each gas is one molecule in a box, at the same cutoff. Structures were converged on r²SCAN+rVV10's own forces, to 0.03 eV/Å unless a doubt says otherwise, by our optimiser, in which a learned potential only chooses the next point. Each energy is then a single point with a search for lower electronic states, magnetic ones included. The values in HSE06-D3(BJ), rev-vdW-DF2, RPBE and ωB97M-V are such single points on r²SCAN+rVV10's structures, and not those methods' own minima or saddles. RPBE has no dispersion term, so can put a state that dispersion binds, as it does a large adsorbed molecule, far too high.", "search": "Where a state's sites or forms were searched, that was done with the potential PET-MAD (PET-MAD-S 1.6, learned from r²SCAN without spin), with D3(BJ) added. DFT relaxed the lowest few, and its lowest is given, passing over any that were seen to have split or swapped atoms. A lower form may exist."}, "known_errors": ["Too few measurements were found to check this sort of step. Against the measured barrier to methyl's desorption from GaAs(001), whose face and coverage needn't be ours, r²SCAN+rVV10 was 0.37 eV too low (19% of its size). On the same structures the error was 0.26 eV (13%) in HSE06-D3(BJ), 0.36 eV (18%) in rev-vdW-DF2, 0.74 eV (38%) in RPBE.", "On our structures, mostly of non-metals, VASP's single points repeated 133 of r²SCAN+rVV10's barriers to 0.008 eV on average (1% of their mean size), and 159 reaction energies to 0.012 eV (1%). A finer k-mesh moved such values by under 0.01 eV on average (under 1%), and by 0.17 eV at most.", "Energies are electronic ones, extrapolated to no smearing, with no zero-point, thermal or entropy terms and no spin–orbit coupling. They hold for this slab and coverage, and the slab's size wasn't varied for this case."], "values": [{"quantity": "desorption energy", "definition": "The energy that it takes to break the As–C bond and carry the radical to the gas, with the surface relaxed before and after. No path between the two was calculated.", "eV": {"r²SCAN+rVV10": 1.17, "HSE06-D3(BJ)": 1.26, "rev-vdW-DF2": 1.34, "RPBE": 0.92}, "agreement": "The slab's 3 methods with dispersion agree on the sign, and span 0.17 eV, or 15% of r²SCAN+rVV10's value. RPBE, without dispersion, has the same sign as r²SCAN+rVV10."}], "notes": ["In HSE06-D3(BJ) the total moment of the state “the surface before” doesn't fit the number of electrons, since levels are partly filled over the k-points. A state with a gap may lie lower in that method."], "states": {"about": "All of these are r²SCAN+rVV10's, unless a key names another method. An atom's number is its place in the cell, and a bonded neighbour is any atom within about 1.3 times the sum of the covalent radii, which at a saddle can be a mere contact. Bader's charges are left out where their basins were doubtful, and on a slab with covalent bonds between like atoms, where their signs can mislead. Löwdin's are on another scale, and are too positive by the electrons that their orbitals miss, as their mean shows. Atoms' moments are Hirshfeld's. A slab's gap and edges are those of the whole thin slab at its k-points, surface states and underside included, so they aren't the material's own. Those points omit Γ, so they can overstate even the slab's gap, and serve only to compare states. Where a molecule has no bound empty level, its LUMO is a state of its box. The dipole is the whole cell's, and is positive where its positive end is on top.", "each": [{"state": "the surface before", "formula": "Ga₂₄As₃₈CH₁₅", "forms_relaxed_by_dft": 2, "bonded_neighbours_Å": {"As4": "C75 1.96, As10 2.54, As11 2.54, As6 2.57", "C75": "H77 1.09, H78 1.09, H76 1.09, As4 1.96"}, "loewdin_charges_e": {"As4": 0.41, "C75": -0.62, "mean of all atoms": 0.03}, "gap_eV": {"r²SCAN+rVV10": 0.0, "HSE06-D3(BJ)": 0.0}, "dipole_e_Å": -0.14, "positions_Å": "As4 6.32 6.32 16.35; As6 8.11 8.11 16.77; As10 7.34 4.21 15.37; As11 4.21 7.34 15.37; C75 5.84 5.84 18.19; H76 5.07 5.07 18.13; H77 6.72 5.45 18.70; H78 5.46 6.72 18.70"}, {"state": "the surface after", "formula": "Ga₂₄As₃₈H₁₂", "forms_relaxed_by_dft": 2, "bonded_neighbours_Å": {"As4": "As10 2.50, As11 2.50, As6 2.57"}, "loewdin_charges_e": {"As4": 0.08, "mean of all atoms": 0.03}, "gap_eV": {"r²SCAN+rVV10": 1.23, "HSE06-D3(BJ)": 1.66}, "band_edges_from_the_vacuum_eV": {"r²SCAN+rVV10": {"highest_filled": -5.29, "lowest_empty": -4.06}, "HSE06-D3(BJ)": {"highest_filled": -5.51, "lowest_empty": -3.84}}, "dipole_e_Å": -0.42, "positions_Å": "As4 6.20 6.20 16.72; As6 8.02 8.02 16.73; As10 7.18 4.41 15.28; As11 4.41 7.18 15.28"}, {"state": "CH₃ in the gas", "formula": "CH₃", "bonded_neighbours_Å": {"C1": "H4 1.08, H3 1.08, H2 1.08"}, "loewdin_charges_e": {"C1": -0.48, "mean of all atoms": 0.04}, "moments_muB": {"molecule": 1.0, "C1": 0.82}, "homo_lumo_gap_eV": {"r²SCAN+rVV10": 3.84, "HSE06-D3(BJ)": 4.4}}]}, "run_times": ["relaxations with the learned potential PET-MAD and D3(BJ), 2 runs (74 to 78 atoms): 24 to 26 s each on 8 vCPUs (AMD EPYC, Intel Xeon).", "r²SCAN+rVV10 relaxation in our DFT code, with the learned potential PET-MAD choosing the steps, 4 runs (74 to 78 atoms): 56 to 1,349 s each on 16 vCPUs (AMD EPYC, Intel Xeon).", "r²SCAN+rVV10 single point in our DFT code, with a search for lower electronic states, 4 runs (74 to 78 atoms): 103 to 503 s each on 16 vCPUs (AMD EPYC, Intel Xeon).", "rev-vdW-DF2 single point in our DFT code, with a search for lower electronic states, 2 runs (74 to 78 atoms): 106 to 223 s each on 16 vCPUs (AMD EPYC, AMD EPYC 9755).", "RPBE single point in our DFT code, with a search for lower electronic states, 2 runs (74 to 78 atoms): 70 to 295 s each on 16 vCPUs (AMD EPYC, AMD EPYC 9755).", "HSE06-D3(BJ) single point in our DFT code, with a search for lower electronic states (78 atoms): 800 s on 32 vCPUs (AMD EPYC 9755).", "HSE06-D3(BJ) single point in our DFT code, with a search for lower electronic states (74 atoms): 24 s on one H200.", "ωB97M-V single point in our DFT code, with a search for lower electronic states (74 atoms): 50 s on one H200.", "r²SCAN+rVV10 relaxation of a molecule in our DFT code, with the learned potential PET-MAD choosing the steps (4 atoms): 38 s on 8 vCPUs (AMD EPYC).", "r²SCAN+rVV10 single point of a molecule in our DFT code, with a search for lower electronic states (4 atoms): 19 s on 8 vCPUs (AMD EPYC).", "rev-vdW-DF2 single point of a molecule in our DFT code, with a search for lower electronic states (4 atoms): 12 s on 8 vCPUs (AMD EPYC).", "RPBE single point of a molecule in our DFT code, with a search for lower electronic states (4 atoms): 8 s on 8 vCPUs (AMD EPYC).", "HSE06-D3(BJ) single point of a molecule in our DFT code, with a search for lower electronic states (4 atoms): 12 s on 8 vCPUs (AMD EPYC).", "ωB97M-V single point of a molecule in our DFT code, with a search for lower electronic states (4 atoms): 27 s on 8 vCPUs (AMD EPYC)."]}